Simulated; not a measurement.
{"formula": "Cs6I3Cl2F", "space_group": "C2/m", "property": "electric field gradients and quadrupole couplings", "method": {"name": "r²SCAN+rVV10", "program": "dft", "known_error": "In our tests on 74 crystals, 83 quadrupole couplings of various elements lay typically 10% from the measured ones, and within 25% four times in five, though small ones can be far off."}, "notes": ["The gradients are for atoms at rest. Vzz is the tensor's principal value of largest size. A coupling is the size of eQVzz/h, for the isotope's tabulated quadrupole moment Q (Stone, IAEA, INDC(NDS)-0833, 2021). A site's number counts its element's sites in the structure's order.", "Spin–orbit coupling is left out, which can move the gradients at and beside I. In our tests it moved some heavy elements' by next to nothing, and Bi's in Bi₂Se₃ by over half.", "The remaining notes are on the crystal's structure and ground state.", "The gap of a halide in r²SCAN+rVV10 is typically 25 to 35% too narrow, by our tests.", "With spin–orbit coupling a gap in r²SCAN+rVV10 is usually too narrow, so it needn't be nearer the real one than the gap without."], "caution": "Some of these results are doubtful; see the notes after them.", "structure": {"cell": {"a": 8.669, "b": 14.942, "c": 8.748, "beta": 109.24}, "sites": [["Cs", "4i", 0.2643, 0, 0.7143], ["Cs", "8j", 0.2186, 0.3473, 0.7005], ["I", "2a", 0, 0, 0], ["I", "4g", 0, 0.3206, 0], ["Cl", "4h", 0, 0.1638, 0.5], ["F", "2d", 0, 0.5, 0.5]], "relaxed_in": "r²SCAN+rVV10", "starting_structure": "a calculated one from the Alexandria database"}, "values": {"sites": {"Cs1": {"Vzz_1e21_V_per_m2": 1.9, "asymmetry": 0.3, "isotope": "133Cs", "quadrupole_coupling_size_MHz": 0.158, "highest_NQR_line_MHz": 0.034}, "Cs2": {"Vzz_1e21_V_per_m2": -0.87, "asymmetry": 0.8, "isotope": "133Cs", "quadrupole_coupling_size_MHz": 0.072, "highest_NQR_line_MHz": 0.014}, "I1": {"Vzz_1e21_V_per_m2": -5.47, "asymmetry": 0.49, "isotope": "127I", "quadrupole_coupling_size_MHz": 90.9, "highest_NQR_line_MHz": 26.2}, "I2": {"Vzz_1e21_V_per_m2": 4.43, "asymmetry": 0.72, "isotope": "127I", "quadrupole_coupling_size_MHz": 73.8, "highest_NQR_line_MHz": 20.4}, "Cl": {"Vzz_1e21_V_per_m2": -0.87, "asymmetry": 0.02, "Vzz_axis": "at 57° to its shortest bond (to Cs)", "isotope": "35Cl", "quadrupole_coupling_size_MHz": 1.72, "highest_NQR_line_MHz": 0.86}, "F": {"Vzz_1e21_V_per_m2": 0.32, "asymmetry": 0.44}}}, "ground_state": {"method": "r²SCAN+rVV10", "program": "dft", "energy_above_hull_meV_per_atom": 71, "magnetic_order": "none"}, "notes_on_the_results": {"notes": ["By Löwdin's projections, Cl's p orbital along the axis of Vzz holds 1.85 electrons, and the two across it 1.82 each on average. These counts move charge from anions to cations, so they compare only between sites with like neighbours, and to about 0.03 electron. In our tests an imbalance of under 0.2 electron followed the gradient poorly.", "Where the asymmetry is near 1, Vzz's sign and axis say little."]}, "run_times": {"this_property": ["r²SCAN+rVV10 single point with electric field gradients (12 atoms, 84 k-points): 24 s on 16 vCPUs (Intel Xeon).", "r²SCAN+rVV10 single point (12 atoms, 84 k-points): 22 s on 16 vCPUs (Intel Xeon).", "Together these used 12 vCPU-minutes."]}}